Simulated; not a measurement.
{"formula": "C30H40N2O2S4", "space_group": "P-1", "property": "relaxed structure and formation energy", "method": {"name": "r²SCAN+rVV10", "program": "dft", "known_error": "On molecular and organic crystals with hydrogen in our tests, none with a Hubbard U, it put 14 formation energies 0.1 eV per atom below their measured enthalpies, and made volumes 5% too small, on average. Its competing phases and elements may have used any of our builds. Put on one zero, their energies agreed within 0.13 meV per atom in nine of ten, but about one magnetic run in fifty ended in another state."}, "notes": ["The hull is built from a list of measured and predicted phases of these elements, in the same method. Most of those were relaxed by a learned potential and then loosely by DFT, which in a few left the potential's cell as it was.", "The formation energy leaves out zero-point energy, which matters with so much hydrogen.", "The cohesive energy is relative to free atoms, and not to free molecules.", "An organic compound can lie far above the hull and still keep, since its bonds change only over high barriers.", "The groups are judged by their atoms' distances, and leave out bonds to metals.", "A label such as C1 counts that element's sites, in the structure's order.", "The formation energy is relative to graphite, H₂ molecules, O₂ molecules, N₂ molecules and orthorhombic S₈.", "Our list of phases has no other structure of this formula, so none was compared."], "caution": "Some of these results are doubtful; see the notes after them.", "values": {"formation_energy_eV_per_atom": -0.126, "energy_above_hull_meV_per_atom": 129, "cohesive_energy_eV_per_atom": 4.64, "band_gap_eV": 1.16, "gap_is_direct": true, "least_direct_gap_eV": 1.16, "density_g_per_cm3": 1.41, "volume_Å3_per_atom": 8.92, "magnetic_order": "none", "covalent_groups_of_non_metals_per_formula_unit": {"C30H40N2O2S4": 1}, "dimensions_of_bonding": 0, "is_polar": false, "nearest_neighbours_Å": {"C–H": 1.08, "C–O": 1.23, "C–N": 1.38, "C–C": 1.39, "C–S": 1.72}, "neighbours": {"C1": "1 N at 1.38 Å and 2 C at 1.40 and 1.42 Å", "C2": "3 C (1 at 1.40, 1 at 1.42 and 1 at 1.43 Å)", "C3": "2 C at 1.39 and 1.42 Å (125° apart) and 1 S at 1.74 Å", "C4": "2 H at 1.09 Å (109° apart), 1 C at 1.52 Å and 1 S at 1.82 Å (C–C–S 108°)", "C5 and C12": "3 H at 1.09 to 1.10 Å and 1 C at 1.52 Å", "C6": "1 O at 1.23 Å, 1 N at 1.42 Å and 1 C at 1.43 Å", "C7, C11, C14 and C15": "2 H at 1.09 to 1.10 Å (106 to 107° apart) and 2 C at 1.52 to 1.53 Å (C–C–C 111 to 113°)", "C8": "2 H at 1.09 Å (106° apart), 1 N at 1.45 Å and 1 C at 1.52 Å (N–C–C 114°)", "C9": "1 C at 1.39 Å and 2 S at 1.72 and 1.73 Å", "C10 and C13": "1 H at 1.08 Å and 2 C at 1.39 Å (C–C–C 113 to 114°)", "H1, H2, H3, H4, H5, H6, H7, H8, H9, H10, H11, H12, H13, H14, H15, H16, H17, H18, H19 and H20": "1 C at 1.08 to 1.10 Å", "O": "1 C at 1.23 Å", "N": "3 C (1 at 1.38, 1 at 1.42 and 1 at 1.45 Å)", "S1 and S2": "2 C at 1.72 to 1.82 Å (92 to 102° apart)"}, "lowest_mixture_of_other_formulas": [{"formula": "CH4", "space_group": "I-43m", "share_of_atoms": 0.449, "formation_energy_eV_per_atom": -0.258, "structure_is_from": "the Materials Project"}, {"formula": "C", "share_of_atoms": 0.295}, {"formula": "(NH4)2S5", "space_group": "P2_1/c", "share_of_atoms": 0.144, "formation_energy_eV_per_atom": -0.3, "structure_is_from": "the Materials Project"}, {"formula": "H2O", "space_group": "R-3", "share_of_atoms": 0.077, "formation_energy_eV_per_atom": -1.067, "structure_is_from": "the Materials Project"}, {"formula": "(NH4)2S", "space_group": "Fm-3m", "share_of_atoms": 0.035, "formation_energy_eV_per_atom": -0.377, "structure_is_from": "OQMD"}], "energy_above_that_mixture_meV_per_atom": 129}, "structure": {"cell": {"a": 8.407, "b": 9.061, "c": 10.213, "alpha": 87.89, "beta": 108.64, "gamma": 108.88}, "sites": [["C", "2i", 0.0232, 0.1842, 0.0694], ["C", "2i", 0.067, 0.0737, 0.0079], ["C", "2i", 0.125, 0.3447, 0.1052], ["C", "2i", 0.1265, 0.8015, 0.3148], ["C", "2i", 0.1509, 0.9627, 0.3717], ["C", "2i", 0.1984, 0.0555, 0.9548], ["C", "2i", 0.2494, 0.8566, 0.7189], ["C", "2i", 0.2528, 0.8313, 0.8679], ["C", "2i", 0.2602, 0.6275, 0.1881], ["C", "2i", 0.2778, 0.422, 0.0714], ["C", "2i", 0.2798, 0.5972, 0.6615], ["C", "2i", 0.2833, 0.341, 0.5743], ["C", "2i", 0.3529, 0.5803, 0.1168], ["C", "2i", 0.3621, 0.7753, 0.6784], ["C", "2i", 0.3669, 0.5183, 0.5893], ["H", "2i", 0.0059, 0.7593, 0.225], ["H", "2i", 0.0363, 0.9579, 0.4023], ["H", "2i", 0.1197, 0.7165, 0.3935], ["H", "2i", 0.1119, 0.812, 0.6487], ["H", "2i", 0.1375, 0.5651, 0.6015], ["H", "2i", 0.1424, 0.3066, 0.5119], ["H", "2i", 0.1617, 0.0476, 0.2937], ["H", "2i", 0.2192, 0.708, 0.8876], ["H", "2i", 0.2701, 0.0043, 0.4624], ["H", "2i", 0.2861, 0.5496, 0.7627], ["H", "2i", 0.298, 0.9825, 0.7089], ["H", "2i", 0.2921, 0.293, 0.6753], ["H", "2i", 0.3301, 0.3608, 0.015], ["H", "2i", 0.3481, 0.2857, 0.5235], ["H", "2i", 0.3565, 0.563, 0.4868], ["H", "2i", 0.3875, 0.8886, 0.938], ["H", "2i", 0.3819, 0.8174, 0.5809], ["H", "2i", 0.4696, 0.6604, 0.0986], ["H", "2i", 0.4952, 0.8089, 0.7562], ["H", "2i", 0.5093, 0.5516, 0.647], ["O", "2i", 0.3383, 0.1461, 0.9441], ["N", "2i", 0.1359, 0.8948, 0.9086], ["S", "2i", 0.0797, 0.4744, 0.1982], ["S", "2i", 0.3158, 0.8146, 0.2598]], "relaxed_in": "r²SCAN+rVV10", "before_relaxation": {"source": "a measured one from the Crystallography Open Database", "space_group": "P-1", "cell": {"a": 8.712, "b": 9.31, "c": 10.408, "alpha": 90.94, "beta": 106.52, "gamma": 110.57}, "sites": [["C", "2i", 0.0244, 0.1838, 0.0674], ["C", "2i", 0.0662, 0.0737, 0.0083], ["C", "2i", 0.1248, 0.3455, 0.1012], ["C", "2i", 0.1358, 0.8083, 0.3079], ["C", "2i", 0.1661, 0.9686, 0.3691], ["C", "2i", 0.1973, 0.0544, 0.9591], ["C", "2i", 0.2383, 0.8442, 0.7241], ["C", "2i", 0.2464, 0.8308, 0.8709], ["C", "2i", 0.2599, 0.6282, 0.1832], ["C", "2i", 0.2715, 0.4224, 0.0661], ["C", "2i", 0.2722, 0.5942, 0.6632], ["C", "2i", 0.283, 0.3429, 0.5823], ["C", "2i", 0.347, 0.5811, 0.1112], ["C", "2i", 0.3526, 0.7725, 0.6819], ["C", "2i", 0.366, 0.5208, 0.5983], ["H", "2i", 0.0325, 0.7724, 0.2303], ["H", "2i", 0.0684, 0.9654, 0.3959], ["H", "2i", 0.12, 0.7364, 0.3738], ["H", "2i", 0.12, 0.7927, 0.6668], ["H", "2i", 0.1526, 0.5605, 0.6075], ["H", "2i", 0.1645, 0.3095, 0.5274], ["H", "2i", 0.1816, 0.0391, 0.3034], ["H", "2i", 0.2136, 0.7226, 0.8843], ["H", "2i", 0.2675, 0.0027, 0.4467], ["H", "2i", 0.2744, 0.5591, 0.7507], ["H", "2i", 0.275, 0.9526, 0.7109], ["H", "2i", 0.289, 0.3093, 0.6697], ["H", "2i", 0.3163, 0.3727, 0.0166], ["H", "2i", 0.3437, 0.2989, 0.5399], ["H", "2i", 0.3628, 0.5545, 0.5102], ["H", "2i", 0.3643, 0.8848, 0.9279], ["H", "2i", 0.3692, 0.8074, 0.5978], ["H", "2i", 0.4455, 0.6473, 0.0943], ["H", "2i", 0.4648, 0.8074, 0.7503], ["H", "2i", 0.4858, 0.5544, 0.6535], ["O", "2i", 0.336, 0.144, 0.9518], ["N", "2i", 0.1344, 0.894, 0.9129], ["S", "2i", 0.0844, 0.4763, 0.1947], ["S", "2i", 0.3194, 0.8163, 0.2568]]}}, "measured": ["Measured at an unlisted temperature: a = 8.712 Å, b = 9.310 Å, c = 10.408 Å, α = 90.94°, β = 106.52° and γ = 110.57° (Zang et al., Journal of the American Chemical Society, 2018; COD 4132851). The relaxed volume is 7.4% smaller. In the measured cell, the relaxed fractional coordinates put every atom but H within 0.15 Å of its measured place, and every H within 0.30 Å. A measured place of H is often rough, above all where it was found with X-rays, which hardly see H and put it too near the atom that it is bonded to."], "notes_on_the_results": {"notes": ["DFT reaches this structure both by itself and after a learned potential has taken the relaxation's first steps. No distortion of lower symmetry was looked for, except any that an order of spins or orbitals brings, so the crystal may be unstable against one.", "Its volume ends 7% smaller than in the measured structure from which it began. The calculation leaves out thermal and zero-point expansion.", "The strongest bonds, judged by their lengths, form separate C₃₀H₄₀O₂N₂S₄ groups, and the shortest contact between those is H–O at 2.11 Å. Between atoms other than H it is C–O at 3.17 Å.", "No moments survive from a start with parallel spins.", "The band gap is direct, at the zone-boundary point k = (0.5, −0.5, 0). The valence bands are as high at a point near k = (−0.3, 0.56, 0.57), to within 0.01 eV. Here k is in the reciprocal axes of the conventional cell.", "In our tests on crystals of molecules, so narrow a gap in r²SCAN+rVV10 was typically 25 to 40% narrower than HSE06's, which may itself be too narrow."]}, "run_times": {"relaxation_and_ground_state": ["The learned potential PET-MAD, first guess at the structure, which DFT may not use (78 atoms): 70 s on 4 vCPUs (AMD EPYC).", "r²SCAN+rVV10 single point, 2 runs (78 atoms, 18 k-points, spin-polarised): 27 to 46 s each on 16 vCPUs (Intel Xeon).", "r²SCAN+rVV10 relaxation, 5 runs (78 atoms): from 8 s (18 k-points, 2 steps) to 54 s (75 k-points, 2 steps) on 16 vCPUs, summing to 2.0 min.", "r²SCAN+rVV10 single point with band energies, 2 runs (78 atoms, 18 k-points): 22 s (bands at 70 k-points) and 22 s (bands at 48 k-points) on 16 vCPUs (AMD EPYC).", "Together these used 68 vCPU-minutes."]}}